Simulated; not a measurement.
{"what": "The least recoil energy that knocks As off a surface, as in sputtering and in the ion step of plasma atomic layer etching", "surface": "GaAs(100)-(2×2), ending in As–S pairs", "kick": "It's given to the As atom, along the outward normal.", "series": "Other records change the material, its ending, the modifier, its coverage, the kicked atoms or the angle.", "method": "Born–Oppenheimer molecular dynamics in plane-wave PAW DFT, with r²SCAN in VASP, a cutoff of 400 eV and no dipole correction. It has a shifted 2×2 mesh, Gaussian smearing of 0.08 eV, whose free energy it follows, and the PAW files As, Ga_d, H and S.", "search": "The kicked atoms are given one common velocity, and the rest start still, at 0 K. Velocity Verlet moves them on VASP's forces, with no thermostat and a time step that keeps each move under about 0.1 Å. As bonds stretch, the electrons are solved again from spin-polarised starts, and a lower state is taken. A trial near the threshold then goes back to about where that state became the lower. The energy that it still gains is added to the outward motion of the kicked atoms and their ligands. A trial ends once the leading atom has turned back, or has come clear, with whatever it carries, by 2.5 Å more than the covalent radii's sum and at least 4 Å, or by 0.8 Å less once it's over the whole slab and pulled by under 0.2 eV/Å. One that does neither in 1.6 ps or 700 steps, or that nears the slab's next image, counts as not leaving. One that is clear counts as leaving if it has energy to spare. That is its kinetic energy along the normal, less the binding that remains and the numerical drift of the total energy, of which a hot molecule, or one with atoms that weren't kicked, is charged only its rise's share. The binding comes from the slab and the fragment calculated apart, each neutral and as it stands. Kicks are tried until one that takes it off and one that doesn't lie within 6%. That assumes that a stronger kick never does less, which can fail where the atom runs into others or can take them with it. Where that seemed likely, a weaker kick was tried too.", "limits": "This is one site and one direction, and counts only the first flight. What leaves is taken to be neutral, and the electrons stay in their lowest state that was found. Their total spin is free to change, which a real flight may be too quick for, and would then cost more. There are no vibrations, which would spread the threshold, and no spin–orbit coupling, which would lower it for a heavy open-shell atom. It isn't the ion energy at which sputtering begins, since an ion passes on only part of its energy, and that has to be turned outwards.", "check_against_measurements": "Three thresholds in r²SCAN were checked against electron-beam damage. A threshold's largest part is the energy to free an atom, which was checked by 24 elements' cohesive energies, without zero-point or spin–orbit terms. In r²SCAN those are a mean of 0.36 eV (6%) off, and the differences between elements 0.51 eV (25%), of which 94% have the right sign. The three thresholds meet the marks that were set beforehand, and those differences miss theirs, of 20%. Neither check has a surface of this sort, so it's unchecked.", "slab": "Ga₃₂As₃₆H₄S₄, over 128 Å². The slab was cut from the bulk crystal, with 9 atomic layers and a back of As dimers with one H each, which fills its bands. The lowest 4 layers and their H are held. Its lattice is r²SCAN+rVV10's, from our DFT code. Its free atoms were relaxed in r²SCAN in VASP, to a largest force of 0.04 eV/Å.", "threshold_in_r²SCAN": {"eV": 6.57, "between_eV": [6.452, 6.679], "found": "as the middle of those two kicks, to within 1.7%", "the_As_leaves_just_above_it_as": "As", "ratio_to_the_frozen_removal_energy": 1.29}, "the_kicked_atoms": {"about": "In r²SCAN, before the kick. Bonds are judged by distance, up to 1.25 times the covalent radii's sum, but none is counted between a compound's cations, and only one for an H on a non-metal. Bader's charges scatter by about 0.1 e between like atoms.", "kicked_mass_Da": 74.9, "depth_of_the_As_under_the_highest_atom_Å": 0.0, "bonds_to_the_rest_Å": {"As–Ga": [2.52, 2.53], "As–S": [2.36]}, "Bader_charges_e": {"the_kicked_As": -0.1, "mean_of_the_atoms_that_hold_it": {"Ga": 0.77, "S": -0.76}}, "the_slab's_gap_on_these_k_points_eV": 1.44}, "frozen_removal_energy": {"about": "The energy to take the kicked atoms far away with every atom frozen, theirs and the slab's, as single points on the r²SCAN structure. The slab and the free atoms are each neutral, and each the lowest that a few starting spins led to. The other methods start from r²SCAN's electronic states, and only rVV10 has long-range dispersion. Nothing relaxes, so it's more than a desorption energy.", "eV": {"r²SCAN": 5.08, "r²SCAN+rVV10": 5.26, "PBEsol": 5.43, "RPBE": 4.43, "HSE06": 5.08}, "the_methods": "agree that it costs energy", "spread_eV": 1.0, "spread_%_of_r²SCAN's": 19.7, "moments_in_r²SCAN_μB": {"free As": 3, "the slab that is left": 1.0}}, "trials_in_r²SCAN": [{"kick_eV": 6.452, "outcome": "the As turned back", "after_fs": 207, "steps_calculated": 70, "highest_rise_Å": 2.33, "gained_by_changes_of_spin_state_eV": 0.04, "drift_of_the_total_energy_%_of_the_kick": -0.5}, {"kick_eV": 6.679, "outcome": "As leaves", "after_fs": 350, "steps_calculated": 98, "highest_rise_Å": 3.9, "kinetic_energy_along_the_normal_eV": 0.13, "binding_that_remains_eV": 0.04, "spare_eV": 0.13, "gained_by_changes_of_spin_state_eV": 0.02, "drift_of_the_total_energy_%_of_the_kick": -0.6}, {"kick_eV": 6.915, "outcome": "As leaves", "after_fs": 166, "steps_calculated": 50, "highest_rise_Å": 3.48, "kinetic_energy_along_the_normal_eV": 0.76, "binding_that_remains_eV": 0.05, "spare_eV": 0.73, "gained_by_changes_of_spin_state_eV": 0.14, "drift_of_the_total_energy_%_of_the_kick": -0.3}, {"kick_eV": 7.412, "outcome": "As leaves", "after_fs": 123, "steps_calculated": 47, "highest_rise_Å": 3.25, "drift_of_the_total_energy_%_of_the_kick": -0.2}], "the_slowest_flight_that_left": {"about": "In r²SCAN, after the kick of 6.679 eV. The rise, the kinetic energy and the pull are along the normal, for the centre of mass of the kicked atoms with any ligands that hung on them, less any that have broken away. Their moment is that within the PAW spheres, which hold only part of it.", "columns": ["fs", "rise_Å", "kinetic_energy_eV", "the_cell's_potential_energy_eV", "pull_back_eV_per_Å", "moment_μB"], "rows": [[14.13, 0.57, 5.71, 0.96, 3.07, 0.0], [26.57, 1.01, 4.14, 2.42, 3.81, 0.0], [45.19, 1.54, 2.17, 4.12, 3.59, 0.0], [69.89, 2.01, 0.85, 5.16, 2.41, 0.72], [120.85, 2.51, 0.16, 5.4, 0.66, 1.09], [205.79, 3.02, 0.15, 5.23, -0.02, 1.23], [286.47, 3.52, 0.15, 5.43, 0.04, 1.27]], "hardest_pull_eV_per_Å": 3.84, "at_a_rise_of_Å": 1.1, "as_As_comes_clear": {"angle_from_the_normal_deg": 58, "kinetic_energy_of_its_sideways_motion_eV": 0.32, "kinetic_energy_of_the_slab_eV": 0.81, "largest_move_of_an_atom_of_the_slab_Å": 1.27}}, "least_energy_of_a_particle_that_could_give_the_kick": {"about": "By the kinematics of one elastic head-on collision, from the r²SCAN threshold. They hold only for one direct hit from behind the atom, as by an electron that has crossed a thin foil, and aren't thresholds for a plasma's ions.", "an_ion_eV": {"He": 34.1, "Ne": 9.82, "Ar": 7.24, "Kr": 6.59, "Xe": 7.1}, "an_electron_keV": 189.0}, "tests_of_the_method": {"The frozen removal energy in r²SCAN on a Γ-centred 3×3 mesh": {"eV": 5.08, "difference_eV": 0.0, "difference_%": -0.1}, "The frozen removal energy in r²SCAN with harder or semicore PAW files at 600 eV": {"eV": 5.07, "difference_eV": -0.01, "difference_%": -0.3}}, "structure": {"about": "In Å, with atoms counted from 0.", "cell": [[11.295, 0.0, 0.0], [0.0, 11.295, 0.0], [0.0, 0.0, 26.6]], "symbols": ["As", "As", "As", "As", "As", "As", "As", "As", "Ga", "Ga", "Ga", "Ga", "Ga", "Ga", "Ga", "Ga", "As", "As", "As", "As", "As", "As", "As", "As", "Ga", "Ga", "Ga", "Ga", "Ga", "Ga", "Ga", "Ga", "As", "As", "As", "As", "As", "As", "As", "As", "Ga", "Ga", "Ga", "Ga", "Ga", "Ga", "Ga", "Ga", "As", "As", "As", "As", "As", "As", "As", "As", "Ga", "Ga", "Ga", "Ga", "Ga", "Ga", "Ga", "Ga", "S", "As", "S", "As", "S", "As", "S", "As", "H", "H", "H", "H"], "positions": [[10.476, 4.823, 3.442], [0.935, 6.565, 3.046], [9.291, 9.296, 3.442], [1.889, 1.906, 3.046], [3.643, 3.648, 3.442], [7.536, 7.554, 3.046], [4.828, 10.471, 3.442], [6.583, 0.917, 3.046], [8.467, 5.849, 4.57], [0.004, 8.27, 4.57], [8.271, 11.29, 4.589], [0.201, 2.829, 4.589], [2.623, 5.642, 4.589], [5.848, 8.477, 4.589], [2.82, 0.202, 4.57], [5.652, 2.622, 4.57], [1.412, 4.236, 6.159], [4.236, 7.06, 5.9], [1.412, 9.883, 5.86], [4.236, 1.412, 6.121], [7.06, 4.236, 5.86], [9.883, 7.06, 6.121], [7.06, 9.883, 6.159], [9.883, 1.412, 5.9], [0.0, 5.648, 7.432], [2.824, 8.471, 7.432], [0.0, 0.0, 7.432], [2.824, 2.824, 7.432], [5.648, 5.648, 7.432], [8.471, 8.471, 7.432], [5.648, 0.0, 7.432], [8.471, 2.824, 7.432], [4.296, 4.182, 8.845], [7.102, 7.01, 8.845], [4.176, 9.937, 8.846], [7.017, 1.462, 8.845], [9.823, 4.29, 8.846], [1.37, 7.11, 8.845], [9.943, 9.829, 8.846], [1.454, 1.362, 8.845], [2.843, 5.649, 10.098], [5.629, 8.471, 10.098], [2.812, 11.287, 10.42], [5.659, 2.832, 10.42], [8.46, 5.639, 10.42], [0.011, 8.48, 10.42], [8.491, 0.001, 10.098], [11.276, 2.823, 10.098], [7.059, 4.236, 11.936], [9.883, 7.059, 11.907], [7.06, 9.883, 11.408], [9.883, 1.412, 11.44], [1.412, 4.236, 11.408], [4.236, 7.06, 11.44], [1.412, 9.883, 11.936], [4.236, 1.412, 11.907], [5.539, 5.876, 13.082], [8.247, 8.585, 13.062], [5.872, 11.181, 13.062], [8.58, 2.596, 13.082], [0.225, 5.533, 13.062], [2.932, 8.243, 13.082], [11.186, 0.228, 13.082], [2.599, 2.938, 13.062], [10.434, 3.693, 14.235], [2.03, 6.425, 14.586], [9.333, 10.426, 14.236], [0.794, 2.047, 14.587], [3.685, 4.778, 14.235], [6.442, 7.694, 14.586], [4.786, 9.341, 14.235], [7.678, 0.777, 14.586], [10.191, 4.472, 2.0], [9.575, 9.648, 2.0], [3.928, 4.0, 2.0], [4.544, 10.119, 2.0]], "held_atoms": [0, 1, 2, 3, 4, 5, 6, 7, 8, 9, 10, 11, 12, 13, 14, 15, 16, 17, 18, 19, 20, 21, 22, 23, 24, 25, 26, 27, 28, 29, 30, 31, 72, 73, 74, 75], "kicked_atoms": [65], "direction_of_the_kick": [0, 0, 1], "moves_of_over_0.2_Å_by_the_end_of_the_trial_at_6.679_eV": {"Ga 44": [-0.04, 0.01, -0.2], "As 49": [-0.2, 0.07, -0.06], "As 52": [0.04, -0.12, 0.2], "As 53": [0.11, -0.12, 0.18], "As 54": [-0.09, 0.18, -0.06], "Ga 56": [0.11, -0.22, 0.3], "Ga 57": [-0.12, 0.05, 0.17], "Ga 60": [-0.34, -0.05, -0.07], "Ga 61": [0.44, 0.69, -0.58], "Ga 62": [-0.09, 0.11, 0.23], "Ga 63": [0.15, -0.09, 0.26], "As 65": [2.07, -1.92, 3.9], "S 66": [-0.11, 0.06, 0.22], "As 67": [-0.09, 0.06, 0.29], "S 68": [0.85, -0.86, 0.38], "As 69": [-0.13, 0.08, 0.23], "As 71": [-0.12, 0.08, 0.26]}}, "run_times": ["r²SCAN relaxation in VASP (76 atoms): 960 s on 32 vCPUs (AMD EPYC).", "single point in VASP (r²SCAN), 9 runs (75 to 76 atoms): 234 to 2,661 s each on 32 vCPUs (AMD EPYC, Intel Xeon).", "single points of a free atom or molecule in VASP, in several spin states (r²SCAN), 2 runs (1 atoms): 26 to 42 s each on 16 vCPUs (AMD EPYC, Intel Xeon).", "a leg of a r²SCAN trajectory in VASP, 18 runs (76 atoms): 891 to 6,832 s each on 32 vCPUs (AMD EPYC, Intel Xeon).", "single points in VASP (r²SCAN, r²SCAN+rVV10, PBEsol, RPBE), 2 runs (75 to 76 atoms): 388 to 873 s each on 32 vCPUs (AMD EPYC, Intel Xeon).", "single points of a free atom or molecule in VASP, in several spin states (r²SCAN, r²SCAN+rVV10, PBEsol, RPBE) (1 atoms): 74 s on 16 vCPUs (AMD EPYC).", "r²SCAN single point in VASP, with Bader's charges by critic2 (76 atoms): 208 s on 32 vCPUs (AMD EPYC).", "single points in VASP (r²SCAN, HSE06), 2 runs (75 to 76 atoms): 4,213 to 7,756 s each on 32 vCPUs (AMD EPYC).", "single points of a free atom or molecule in VASP, in several spin states (r²SCAN, HSE06) (1 atoms): 44 s on 16 vCPUs (AMD EPYC)."]}